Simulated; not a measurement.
{"case": "C in place of Si at the interface of NiSi₂(111) on Si(111), type A", "method": "The results below are calculated by density functional theory, and not measured. Each follows the name of its functional. The learned potential PET-MAD relaxed 195 starting structures. From its lowest, r²SCAN in our DFT code (PAW, 500 eV, Gaussian smearing of 0.1 eV) relaxed 12 to 0.02 eV/Å on a shifted 3×3 k-mesh, and gave the listed sites' values on 6×6. The slab has a dipole correction. Its two ends are held, at the distance that PET-MAD's relaxation or else the clean cell gave, unless r²SCAN's stress across it was over 0.3 GPa and so reset that. HSE06, also in our DFT code, ran on the whole cell at r²SCAN's structures. Its value is its difference from r²SCAN on 4×4, added to r²SCAN's. Taking that on 3×3 instead moves the energies and shifts that are given by up to 0.05 eV. For 5 of HSE06's sites our DFT code warned that a state with a gap or unpaired electrons might lie lower, which wasn't pursued. Band edges are the bulk crystal's in the same functional, placed in the cell by the potential at its atoms. For the lower density, only each region's lowest site, and any undistorted rival of a distorted one, were relaxed again by r²SCAN in a wider cell, with spin where they had it and values on 3×3. The meshes leave a change of under about 0.03 eV between the densities unresolved. A site has spin only where a moment is given. Nothing has spin–orbit coupling.", "check_against_measurements": "This method failed its check against measurements: r²SCAN missed 14 segregation and partition energies at silicides and germanides by 0.46 eV (root mean square), against 0.28 eV for guessing zero, though nearly all of those rest on one study each and about half weren't at equilibrium. Its shifts at the lowest site missed 22 measured changes in the effective barrier, mostly at unknown densities of dopant, by 0.26 eV, against 0.29 eV for guessing no change, and had the right sign for only 11 of the 15 that were 0.1 eV or more. No measurement tested the segregation energy from the semiconductor's interior, which site is lowest, the barriers themselves, or any value in HSE06 or at the lower density.", "numerical_checks": "In 24 cases at contacts, r²SCAN single points in VASP came within 0.08 eV of our DFT code's for one segregation energy each and any shift, and a finer k-mesh moved those by up to 0.04 eV. A longer search found no lower site for that energy but for a form of Se in Si that only a dense sheet can take. A slab thinner by a fifth moved four dopants' energies at one contact by up to 0.07 eV from the semiconductor's interior and 0.13 eV from the metal's.", "limits": "This is one ordered interface at 0 K, with one dopant atom in each cell. It has no steps, dislocations, vacancies, clusters or second phases, which can dominate a real sample, and nothing tests whether so much of the dopant would dissolve.", "interface": "Calculated figures here are r²SCAN's, unless another method is named. NiSi₂ (fluorite type, space group Fm-3m, with a = 5.39 Å before straining) is laid with its (111) face on Si(111), and its [1 0 −1] direction along the semiconductor's [1 0 −1]. The semiconductor has r²SCAN's own lattice, and the contact is strained to fit it, by +1.1% both along that direction and across it. That leaves it under a mean tension of 2.3 GPa, which a relaxed film lacks. That stress lowers a dopant's energy inside the contact by about 0.07 eV for each 5 Å³ that it adds, and does the opposite for one that shrinks the crystal. The Si ends in a plane of 4 Si. The next plane has 4 Si, and the one over it 4 Ni. The bonds from the semiconductor to the contact, up to 1.2 times the sum of the covalent radii, are 4 Si–Si of 2.34 Å. In type A the two crystals have the same orientation. Each Ni atom at the interface has seven Si neighbours. The slab has 29 Å of the semiconductor under 14 Å of the contact. The contact's far face is held on the strained crystal's sites, and is bare. Hydrogen closes every bond of the semiconductor's far face. The learned potential PET-MAD searched over where each crystal ends and how the two lie, with single atoms of Ni and Si added or removed, and r²SCAN relaxed 3 of its lowest structures. The lowest of those was taken. Short anneals with that potential then found no lower arrangement of the same atoms. The search may have missed a lower structure, and kept only abrupt ones, so any mixing or further reaction of the two crystals is left out. The structure wasn't compared with a measured one.", "definitions": "The segregation energy is that of the cell with C on the lowest site found at the interface, less that with it on the lowest found in one side's interior, both in place of Si. It is negative where the dopant prefers the interface, which reaches from about 4.5 Å under the boundary to 3.4 Å over it. The boundary is the height at which Si, below, meets NiSi₂. The energies in sites count from that lowest site at the interface. Every cell is neutral and has one dopant, so in an interior too the dopants form a sheet. Its carriers can pass to the other side, 1 to 2 nm away, so that reference isn't a bulk crystal's at a set Fermi level. The shift is the doped cell's barrier for electrons less the clean cell's, from the electrostatic potential at the deep atoms of each side, so that it includes any band bending in the first 1 to 2 nm. The barrier for holes changes by as much the other way. A barrier lies between the Fermi level and a band edge of bulk Si, and is negative where the Fermi level is in that band. C was also tried in place of Ni or as an interstitial, with DFT only where the potential put that near the lowest. Sites that replace different atoms are compared at the chemical potentials that the crystals Si and NiSi₂ set.", "warnings": ["Some of these results are doubtful; see the notes after them."], "dopant_density_in_1e14_per_cm2": 1.95, "segregation_energy_eV": {"from the interior of Si": {"r2SCAN": -0.12, "HSE06": -0.11}, "from the interior of NiSi₂": {"r2SCAN": -2.28, "HSE06": -2.28}}, "electron_barrier_shift_eV": {"r2SCAN": 0.08, "HSE06": 0.09}, "lowest_site_at_the_interface": {"relaxed_in": "r2SCAN", "place": "the second atomic layer of Si", "sort": "in place of Si", "height_over_the_boundary_A": -1.9, "neighbours": "4 Si at 1.98 to 2.07 Å", "replaces_atom": 71}, "partition_energy_eV": {"inside NiSi₂ less inside Si": {"r2SCAN": 2.17, "HSE06": 2.17}}, "barriers_eV": {"r2SCAN": {"clean": {"for electrons": 0.53, "for holes": 0.25}, "doped": {"for electrons": 0.61, "for holes": 0.17}}, "HSE06": {"clean": {"for electrons": 0.71, "for holes": 0.44}, "doped": {"for electrons": 0.8, "for holes": 0.35}}}, "at_a_lower_density_in_r2SCAN": {"dopant_density_in_1e14_per_cm2": 0.49, "segregation_energy_eV": {"from the interior of Si": -0.09, "from the interior of NiSi₂": -2.49}, "electron_barrier_shift_eV": 0.01, "neighbours_at_the_interface": "4 Si at 2.01 Å"}, "over_all_sorts_of_site_in_r2SCAN": {"lowest_sort": {"at the interface": "in place of Si", "inside Si": "in place of Si", "inside NiSi₂": "in place of Ni"}, "segregation_energy_eV": {"from the interior of Si": -0.12, "from the interior of NiSi₂": -1.64}, "electron_barrier_shift_eV": 0.08}, "sites": [{"relaxed_in": "r2SCAN", "place": "the interior of Si", "sort": "in place of Si", "height_over_the_boundary_A": -14.5, "neighbours": "4 Si at 1.98 to 2.08 Å", "replaces_atom": 36, "counts_as_the_interface": false, "energy_eV": {"r2SCAN": 0.12, "HSE06": 0.11}}, {"relaxed_in": "r2SCAN", "place": "the sixth atomic layer of Si", "sort": "in place of Si", "height_over_the_boundary_A": -8.3, "neighbours": "4 Si at 1.98 to 2.08 Å", "replaces_atom": 40, "counts_as_the_interface": false, "energy_eV": {"r2SCAN": 0.11}}, {"relaxed_in": "r2SCAN", "place": "the third atomic layer of Si", "sort": "in place of Si", "height_over_the_boundary_A": -4.3, "neighbours": "4 Si at 1.98 to 2.08 Å", "replaces_atom": 70, "counts_as_the_interface": true, "energy_eV": {"r2SCAN": 0.12, "HSE06": 0.11}, "electron_barrier_shift_eV": {"r2SCAN": -0.04, "HSE06": -0.04}}, {"relaxed_in": "r2SCAN", "place": "the second atomic layer of Si", "sort": "in place of Si", "height_over_the_boundary_A": -1.9, "neighbours": "4 Si at 1.98 to 2.07 Å", "replaces_atom": 71, "counts_as_the_interface": true, "energy_eV": {"r2SCAN": 0.0, "HSE06": 0.0}, "electron_barrier_shift_eV": {"r2SCAN": 0.08, "HSE06": 0.09}}, {"relaxed_in": "r2SCAN", "place": "the first atomic layer of Si", "sort": "in place of Si", "height_over_the_boundary_A": -1.1, "neighbours": "4 Si at 1.99 to 2.07 Å", "replaces_atom": 72, "counts_as_the_interface": true, "energy_eV": {"r2SCAN": 0.08, "HSE06": 0.07}, "electron_barrier_shift_eV": {"r2SCAN": -0.01, "HSE06": 0.0}}, {"relaxed_in": "r2SCAN", "place": "the interior of NiSi₂", "sort": "in place of Si", "height_over_the_boundary_A": 7.4, "neighbours": "4 Ni at 2.21 to 2.42 Å and 1 Si at 2.48 Å", "replaces_atom": 92, "counts_as_the_interface": false, "energy_eV": {"r2SCAN": 2.32}}, {"relaxed_in": "r2SCAN", "place": "the interior of NiSi₂", "sort": "in place of Si", "height_over_the_boundary_A": 7.4, "neighbours": "2 Si at 1.88 to 1.89 Å and 2 Ni at 2.02 to 2.09 Å", "replaces_atom": 92, "moved_off_that_site_A": 1.0, "counts_as_the_interface": false, "energy_eV": {"r2SCAN": 2.35}}, {"relaxed_in": "r2SCAN", "place": "the interior of NiSi₂", "sort": "in place of Ni", "height_over_the_boundary_A": 8.5, "neighbours": "4 Si at 1.82 to 1.93 Å", "replaces_atom": 113, "moved_off_that_site_A": 1.0, "counts_as_the_interface": false, "energy_eV": {"r2SCAN": 1.64}}, {"relaxed_in": "r2SCAN", "place": "the interior of NiSi₂", "sort": "in place of Si", "height_over_the_boundary_A": 9.0, "neighbours": "2 Si at 1.90 to 1.91 Å and 3 Ni at 2.14 to 2.26 Å", "replaces_atom": 115, "moved_off_that_site_A": 1.0, "counts_as_the_interface": false, "energy_eV": {"r2SCAN": 2.28, "HSE06": 2.28}}], "change_in_an_electrons_potential_energy": {"about": "In r²SCAN, with the dopant on that lowest site: the median over the other atoms in slices of 4 Å, against the deep atoms of Si.", "height_over_the_boundary_A": [-30, -27, -22, -17, -14, -10, -6, -2, 2, 6, 10, 14], "eV": [0.0, 0.0, 0.0, 0.0, 0.0, 0.02, 0.01, -0.09, -0.08, -0.09, -0.08, -0.08]}, "structures": {"about": "Cartesian positions in Å, both relaxed in r²SCAN. The doped one has the lowest site at the interface, and began from PET-MAD's relaxed structure. Atoms count from 1.", "cell": [[7.6993, 0.0, 0.0], [-3.8496, 6.6678, 0.0], [0.0, 0.0, 59.6805]], "boundary_z": 38.21, "held_atoms": [1, 2, 8, 9, 15, 16, 22, 23, 29, 30, 31, 32, 117, 119, 120, 125, 127, 128, 133, 135, 136, 141, 143, 144], "clean": ["Si -1.917 3.330 7.995", "Si 0.008 4.442 8.755", "Si 0.009 4.441 11.109", "Si 1.934 5.553 11.896", "Si 1.935 5.552 14.252", "Si -3.840 6.664 15.038", "Si -3.839 6.663 17.395", "Si -3.842 6.665 7.995", "Si 1.932 1.108 8.755", "Si 1.934 1.107 11.109", "Si 3.859 2.219 11.896", "Si 3.860 2.219 14.252", "Si -1.915 3.330 15.038", "Si -1.914 3.330 17.395", "Si 1.932 3.331 7.995", "Si 3.857 4.442 8.754", "Si 3.859 4.441 11.109", "Si -1.916 5.553 11.896", "Si -1.915 5.552 14.252", "Si 0.010 6.664 15.038", "Si 0.011 6.664 17.395", "Si 0.008 6.664 7.995", "Si 5.782 1.108 8.755", "Si 5.784 1.107 11.109", "Si 0.009 2.219 11.896", "Si 0.010 2.218 14.252", "Si 1.935 3.330 15.038", "Si 1.936 3.330 17.395", "H -1.917 3.330 6.500", "H -3.842 6.665 6.500", "H 1.932 3.330 6.500", "H 0.008 6.664 6.500", "Si 1.935 1.107 18.181", "Si 1.936 1.107 20.538", "Si 3.861 2.218 21.324", "Si 3.862 2.218 23.681", "Si -1.913 3.329 24.467", "Si -1.912 3.329 26.825", "Si 0.013 4.441 27.611", "Si 0.014 4.440 29.968", "Si 1.938 5.552 30.753", "Si 0.011 4.441 18.181", "Si 0.012 4.441 20.538", "Si 1.936 5.552 21.324", "Si 1.937 5.552 23.681", "Si -3.837 6.663 24.467", "Si -3.837 6.663 26.825", "Si 1.937 1.107 27.610", "Si 1.939 1.106 29.968", "Si 3.863 2.218 30.753", "Si 5.785 1.107 18.181", "Si 5.786 1.107 20.538", "Si 0.011 2.218 21.324", "Si 0.012 2.218 23.681", "Si 1.937 3.329 24.467", "Si 1.938 3.329 26.825", "Si 3.862 4.441 27.610", "Si 3.863 4.440 29.968", "Si -1.912 5.552 30.753", "Si 3.860 4.441 18.181", "Si 3.861 4.441 20.538", "Si -1.914 5.552 21.324", "Si -1.912 5.552 23.681", "Si 0.012 6.663 24.467", "Si 0.013 6.663 26.825", "Si 5.787 1.107 27.610", "Si 5.788 1.106 29.968", "Si 0.013 2.218 30.753", "Si 1.939 5.551 33.111", "Si -3.836 6.663 33.896", "Si -3.832 6.661 36.256", "Si 1.942 1.105 37.035", "Si 1.973 1.087 39.379", "Si 3.864 2.217 33.111", "Si -1.912 3.329 33.896", "Si -1.907 3.327 36.256", "Si 0.017 4.439 37.035", "Si 0.048 4.421 39.379", "Si -1.911 5.551 33.111", "Si 0.013 6.663 33.896", "Si 0.018 6.661 36.256", "Si 5.791 1.105 37.035", "Si 5.822 1.087 39.379", "Si 0.014 2.218 33.111", "Si 1.938 3.329 33.896", "Si 1.943 3.327 36.256", "Si 3.866 4.439 37.035", "Ni -1.877 5.532 40.201", "Si -1.860 5.523 42.435", "Si 1.974 3.309 40.756", "Ni -3.786 6.634 43.185", "Si -3.802 6.644 45.497", "Si 0.060 4.414 43.909", "Ni 0.047 2.198 40.202", "Si 0.064 2.189 42.435", "Si 0.049 6.643 40.756", "Ni -1.861 3.300 43.185", "Si -1.877 3.310 45.497", "Si 1.985 1.080 43.909", "Ni 1.972 5.532 40.202", "Si 1.989 5.523 42.435", "Si -1.876 3.309 40.756", "Ni 0.064 6.634 43.185", "Si 0.048 6.644 45.497", "Si 3.910 4.414 43.909", "Ni 3.897 2.198 40.201", "Si 3.914 2.189 42.435", "Si -3.801 6.642 40.756", "Ni 1.989 3.301 43.185", "Si 1.973 3.310 45.497", "Si 5.835 1.080 43.909", "Si 3.898 4.421 39.379", "Ni 5.818 1.090 46.246", "Si 5.796 1.103 48.575", "Si -1.885 5.537 47.013", "Ni 3.867 2.217 49.332", "Si 3.862 2.220 51.662", "Si -3.835 6.663 50.129", "Ni 1.937 3.331 52.422", "Si 5.787 1.108 53.181", "Ni 3.893 4.424 46.246", "Si 3.871 4.437 48.575", "Si 0.040 2.203 47.013", "Ni 1.942 5.551 49.332", "Si 1.937 5.554 51.662", "Si -1.910 3.330 50.129", "Ni 0.012 6.665 52.422", "Si 3.862 4.442 53.181", "Ni 1.968 1.090 46.246", "Si 1.947 1.103 48.575", "Si 1.964 5.537 47.013", "Ni 0.017 2.217 49.332", "Si 0.013 2.220 51.662", "Si 0.015 6.663 50.129", "Ni -1.912 3.331 52.422", "Si 1.937 1.108 53.181", "Ni 0.044 4.424 46.246", "Si 0.022 4.437 48.575", "Si 3.889 2.203 47.013", "Ni -1.908 5.551 49.332", "Si -1.912 5.554 51.662", "Si 1.940 3.330 50.129", "Ni -3.837 6.665 52.422", "Si 0.012 4.442 53.181"], "doped": ["Si -1.917 3.330 8.230", "Si 0.008 4.442 8.990", "Si 0.009 4.441 11.345", "Si 1.933 5.552 12.131", "Si 1.934 5.552 14.488", "Si -3.841 6.663 15.276", "Si -3.840 6.663 17.634", "Si -3.842 6.665 8.230", "Si 1.932 1.108 8.990", "Si 1.933 1.107 11.344", "Si 3.858 2.218 12.130", "Si 3.858 2.218 14.486", "Si -1.917 3.329 15.273", "Si -1.916 3.328 17.630", "Si 1.932 3.331 8.230", "Si 3.857 4.442 8.989", "Si 3.858 4.441 11.344", "Si -1.917 5.552 12.131", "Si -1.916 5.552 14.488", "Si 0.008 6.664 15.273", "Si 0.009 6.663 17.630", "Si 0.008 6.664 8.230", "Si 5.782 1.108 8.990", "Si 5.783 1.107 11.344", "Si 0.008 2.218 12.131", "Si 0.009 2.218 14.488", "Si 1.934 3.329 15.273", "Si 1.935 3.328 17.630", "H -1.917 3.330 6.735", "H -3.842 6.665 6.735", "H 1.932 3.330 6.735", "H 0.008 6.664 6.735", "Si 1.935 1.107 18.418", "Si 1.936 1.107 20.776", "Si 3.859 2.217 21.570", "Si 3.860 2.217 23.932", "Si -1.909 3.331 24.708", "Si -1.906 3.332 27.067", "Si 0.010 4.439 27.895", "Si 0.012 4.439 30.275", "Si 1.966 5.566 31.004", "Si 0.009 4.440 18.413", "Si 0.010 4.440 20.769", "Si 1.933 5.550 21.557", "Si 1.934 5.550 23.913", "Si -3.840 6.662 24.690", "Si -3.839 6.661 27.042", "Si 1.933 1.103 27.830", "Si 1.934 1.103 30.180", "Si 3.862 2.216 30.945", "Si 5.782 1.107 18.418", "Si 5.782 1.107 20.776", "Si 0.009 2.218 21.557", "Si 0.010 2.218 23.913", "Si 1.929 3.331 24.708", "Si 1.927 3.332 27.067", "Si 3.860 4.442 27.830", "Si 3.862 4.442 30.180", "Si -1.943 5.567 31.004", "Si 3.859 4.439 18.418", "Si 3.859 4.438 20.776", "Si -1.914 5.550 21.557", "Si -1.913 5.550 23.913", "Si 0.010 6.656 24.708", "Si 0.011 6.652 27.067", "Si 5.788 1.103 27.830", "Si 5.791 1.102 30.180", "Si 0.012 2.183 31.004", "Si 1.986 5.576 33.367", "Si -3.836 6.660 34.377", "C -3.832 6.658 36.359", "Si 1.712 0.972 37.018", "Si 1.938 1.065 39.356", "Si 3.864 2.215 33.288", "Si -1.905 3.330 34.048", "Si -1.914 3.322 36.380", "Si 0.015 4.437 37.099", "Si 0.049 4.418 39.432", "Si -1.959 5.576 33.367", "Si 0.013 6.652 34.048", "Si 0.017 6.665 36.380", "Si 6.017 0.972 37.019", "Si 5.852 1.068 39.361", "Si 0.014 2.160 33.367", "Si 1.932 3.330 34.049", "Si 1.946 3.322 36.380", "Si 3.865 4.700 37.018", "Ni -1.880 5.532 40.218", "Si -1.859 5.521 42.446", "Si 1.981 3.302 40.749", "Ni -3.783 6.632 43.195", "Si -3.801 6.643 45.502", "Si 0.060 4.413 43.899", "Ni 0.046 2.195 40.221", "Si 0.066 2.187 42.448", "Si 0.047 6.653 40.746", "Ni -1.870 3.293 43.175", "Si -1.881 3.306 45.491", "Si 1.989 1.081 43.911", "Ni 1.973 5.532 40.221", "Si 1.991 5.521 42.448", "Si -1.888 3.302 40.745", "Ni 0.065 6.644 43.175", "Si 0.049 6.648 45.491", "Si 3.910 4.409 43.911", "Ni 3.893 2.199 40.119", "Si 3.911 2.189 42.379", "Si -3.802 6.641 40.781", "Ni 1.997 3.295 43.178", "Si 1.976 3.308 45.492", "Si 5.834 1.079 43.912", "Si 3.897 4.459 39.356", "Ni 5.819 1.089 46.248", "Si 5.797 1.102 48.575", "Si -1.884 5.536 47.011", "Ni 3.868 2.216 49.334", "Si 3.862 2.220 51.662", "Si -3.835 6.663 50.128", "Ni 1.937 3.331 52.422", "Si 5.787 1.108 53.181", "Ni 3.893 4.421 46.248", "Si 3.871 4.435 48.576", "Si 0.041 2.205 47.011", "Ni 1.940 5.549 49.330", "Si 1.937 5.554 51.662", "Si -1.909 3.330 50.130", "Ni 0.012 6.665 52.422", "Si 3.862 4.442 53.181", "Ni 1.970 1.091 46.248", "Si 1.947 1.103 48.576", "Si 1.963 5.535 47.011", "Ni 0.017 2.219 49.330", "Si 0.013 2.220 51.662", "Si 0.015 6.662 50.130", "Ni -1.912 3.331 52.422", "Si 1.937 1.108 53.181", "Ni 0.042 4.424 46.233", "Si 0.020 4.437 48.567", "Si 3.890 2.202 47.016", "Ni -1.907 5.550 49.331", "Si -1.912 5.554 51.662", "Si 1.940 3.329 50.129", "Ni -3.837 6.665 52.422", "Si 0.012 4.442 53.181"]}, "notes_on_the_results": {"warnings": ["Inside NiSi₂, r²SCAN puts C 0.64 eV lower in place of Ni, so the main value from there isn't counted from its lowest site.", "In r²SCAN the segregation energy from NiSi₂ changes by −0.21 eV at the lower density, so the main value isn't a lone dopant's."]}, "run_times": ["r²SCAN relaxation in our DFT code, 14 runs (144 to 145 atoms): 110 to 245 s each on 16 vCPUs (AMD EPYC).", "search of the dopant's sites with the learned potential PET-MAD (144 atoms): 693 s on 16 vCPUs (AMD EPYC).", "r²SCAN single point in our DFT code, 27 runs (2 to 144 atoms): 3 to 356 s each on 16 vCPUs (AMD EPYC).", "HSE06 single point in our DFT code, 12 runs (144 atoms): 199 to 365 s each on 32 vCPUs (AMD EPYC).", "r²SCAN relaxation in our DFT code, 5 runs (576 atoms): 617 to 1,512 s each on 60 vCPUs (Intel Xeon).", "r²SCAN single point in our DFT code, 5 runs (576 atoms): 595 to 798 s each on 60 vCPUs (Intel Xeon).", "r²SCAN band edges of a bulk crystal in our DFT code, 2 runs (2 atoms): 5 s each on 16 vCPUs (AMD EPYC).", "HSE06 band edges of a bulk crystal in our DFT code (2 atoms): 7 s on 16 vCPUs (AMD EPYC)."]}